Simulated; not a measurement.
{"formula": "AgRhSnS3", "space_group": "Cmcm", "property": "dielectric response", "method": {"name": "r²SCAN perturbation theory, at 0 K", "program": "dft", "known_error": "In our tests against measurements, in r²SCAN, electronic permittivities were typically 5% off (81 crystals)."}, "notes": ["HSE06, or a U, can also open a gap in a crystal that is really a metal, and an insulator's response then doesn't apply to it.", "The remaining notes are on the crystal's structure and ground state.", "The ground state's two gaps alone don't show whether spin–orbit coupling has inverted the bands.", "r²SCAN puts Cu's and Ag's filled d levels too high, so such a compound's gap is typically 0.6 to 1.1 eV too narrow, and can close."], "values": {"static_permittivity": null, "electronic_permittivity": null, "ionic_permittivity": null, "refractive_index": null, "principal_refractive_indices": null, "birefringence": null, "reflectance_below_the_gap": null, "electronic_polarisability_Å3_per_formula_unit": null, "static_permittivity_tensor": null, "electronic_permittivity_tensor": null, "born_charges_e": null, "infrared_active_frequencies_cm-1": null, "permittivity_that_each_adds": null, "other_optical_frequencies_cm-1": null, "highest_polar_longitudinal_frequency_cm-1": null}, "structure": {"cell": {"a": 3.597, "b": 15.237, "c": 9.158}, "sites": [["Ag", "4c", 0, 0.3072, 0.25], ["Rh", "4a", 0, 0, 0], ["Sn", "4c", 0, 0.6631, 0.25], ["S", "4c", 0, 0.0427, 0.25], ["S", "8f", 0, 0.3975, 0.0247]], "relaxed_in": "r²SCAN", "starting_structure": "a calculated one from the Open Quantum Materials Database"}, "ground_state": {"method": "r²SCAN", "program": "dft", "energy_above_hull_meV_per_atom": 108, "magnetic_order": "none"}, "notes_on_the_results": {"notes": ["No permittivity is given. In r²SCAN the crystal has no gap, so it screens a steady field completely.", "The crystal has no gap in r²SCAN, and a separate run found one of 0.21 eV in HSE06. In our tests on eight semiconductors of Ru or Ir, HSE06's gaps were 0.3 eV wider than measured on average, and r²SCAN's were the nearer in six. Band gap in HSE06, with spin–orbit coupling: 0.22 eV, against 0.21 eV without it. With it the least direct gap is 0.66 eV."]}}